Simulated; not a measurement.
{"formula": "MgF2", "space_group": "P4_2/mnm", "property": "the elastic constants, and the bulk, shear and Young's moduli", "method": {"name": "small strains, starting from the crystal as relaxed in rVV10", "program": "VASP 6.6.1", "run_in": "rVV10", "as_run": ["VASP strained the relaxed crystal, in rVV10."], "in_general": "The cell is strained slightly along each independent direction, its atoms are relaxed, and the elastic constants are read from the stresses, in the ground state's own method and magnetic order. The moduli are Hill's means for a dense polycrystal at 0 K. They say how a perfect crystal gives at first, and nothing of when it yields or breaks. Our DFT code, VASP or ABINIT gives the forces and stresses, and our own scripts fit the constants to them. Outside our DFT code they also relax the atoms, and they correct VASP's stress for its cutoff."}, "notes": ["VASP strained the relaxed crystal, in rVV10."], "values": {"bulk_modulus_in_GPa": 99, "shear_modulus_in_GPa": 50, "Young's_modulus_in_GPa": 129}, "structure": {"cell": {"a": 4.666, "c": 3.083}, "sites": [["Mg", "2a", 0, 0, 0], ["F", "4f", 0.3029, 0.3029, 0]], "relaxed_in": "rVV10", "starting_structure": "a measured one from the Crystallography Open Database"}, "notes_on_the_results": {"notes": ["Elastic constants in GPa (atoms relaxed under strains of about 1%, x along a and y in the plane of a and b): C₁₁ = 133, C₁₂ = 90.8, C₁₃ = 62.1, C₃₃ = 197, C₄₄ = 52.1, C₆₆ = 94.0.", "A polycrystal, by Hill's mean: bulk modulus 98.9 GPa, shear modulus 50.3 GPa, Young's modulus 129 GPa, Poisson's ratio 0.28."]}, "run_times": {"this_calculation": ["The learned potential PET-OMat, finite-difference Hessian to precondition DFT's relaxation, 4 runs (6 atoms): 9 to 11 s each on 4 vCPUs (AMD EPYC), summing to 40 s.", "VASP, rVV10 relaxation in a fixed cell for the elastic constants, 4 runs (6 atoms, 300 k-points): from 46 s (2 steps) to 2.6 min (4 steps) on 16 vCPUs, summing to 6.0 min.", "Together these used 99 vCPU-minutes."]}}